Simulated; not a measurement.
{"formula": "Mg3(BO3)F3", "space_group": "P6_3/m", "property": "Seebeck coefficient against doping and temperature", "of": {"carriers": "holes"}, "method": {"name": "Boltzmann equation at a constant relaxation time, on HSE06's bands with spin–orbit coupling", "program": "The DFT code and BoltzTraP2 26.3.1", "known_error": "In our only tests with gaps over 1 eV in r²SCAN, on three oxides and TiCoSb, whose gaps reach 2.2 eV, it fell short of all 14 measured coefficients, typically by a third. Our tests had bands that were fitted to HSE06's levels at fewer k-points."}, "notes": ["Each mass is that of one parabolic band with as many holes and the same conductivity or Seebeck coefficient.", "The values without an axis are for grains of all orientations side by side.", "While one sign of carrier conducts, the coefficient depends on how the relaxation time changes with energy, and not on its length. The second set of values has scattering in proportion to the density of states, which in doped crystals missed measurements by more, nearly always falling short, and sometimes had the wrong sign.", "Doping only moves the Fermi level in the static crystal's bands, which is crude at 10²¹ per cm³. Phonon drag and polarons are left out, and whether the crystal can be so doped or so heated isn't calculated.", "The remaining notes are on the crystal's structure and ground state.", "The gap in r²SCAN is typically 20 to 30% too narrow, by our tests."], "caution": "Some of these results are doubtful; see the notes after them.", "values": {"net_doping_per_cm3": [1e+18, 1e+19, 1e+20, 1e+21], "seebeck_coefficient_microvolt_per_K": {"300 K": [916, 718, 519, 319], "600 K": [944, 746, 547, 347], "900 K": [961, 762, 564, 364]}, "seebeck_coefficient_with_scattering_by_density_of_states_microvolt_per_K": {"300 K": [987, 788, 590, 390], "600 K": [1043, 845, 646, 446], "900 K": [1050, 852, 653, 452]}, "seebeck_coefficient_by_axis_microvolt_per_K": {"a": {"300 K": [896, 698, 499, 300], "600 K": [914, 716, 517, 317], "900 K": [919, 721, 522, 322]}, "c": {"300 K": [930, 731, 533, 333], "600 K": [959, 761, 562, 362], "900 K": [977, 779, 580, 381]}}, "conductivity_over_relaxation_time_1e18_per_ohm_m_s": {"300 K": [0.00092, 0.0092, 0.092, 0.93], "600 K": [0.001, 0.01, 0.1, 1.0], "900 K": [0.0011, 0.011, 0.11, 1.1]}, "conductivity_over_relaxation_time_by_axis_1e18_per_ohm_m_s": {"a": {"300 K": [0.00056, 0.0056, 0.056, 0.56], "600 K": [0.00052, 0.0052, 0.052, 0.52], "900 K": [0.00048, 0.0048, 0.048, 0.48]}, "c": {"300 K": [0.0016, 0.016, 0.16, 1.7], "600 K": [0.002, 0.02, 0.2, 2.1], "900 K": [0.0024, 0.024, 0.24, 2.4]}}, "fermi_level_below_the_valence_band_top_eV": {"300 K": [-0.23, -0.17, -0.11, -0.05], "600 K": [-0.48, -0.36, -0.24, -0.12], "900 K": [-0.73, -0.55, -0.38, -0.19]}, "conductivity_mass_in_electron_masses": {"300 K": [31, 31, 31, 30], "600 K": [27, 27, 27, 27], "900 K": [25, 25, 25, 25]}, "seebeck_mass_in_electron_masses": {"300 K": [26, 26, 26, 26], "600 K": [16, 16, 16, 16], "900 K": [12, 12, 12, 12]}, "highest_power_factor_over_relaxation_time_1e10_W_per_m_K2_s": {"300 K": 9.5, "600 K": 12, "900 K": 15}, "doping_at_that_power_factor_per_cm3": {"300 K": 1e+21, "600 K": 1e+21, "900 K": 1e+21}, "seebeck_coefficient_at_that_power_factor_microvolt_per_K": {"300 K": 319, "600 K": 347, "900 K": 364}, "gap_of_these_bands_eV": 7.59}, "structure": {"cell": {"a": 8.806, "c": 3.088}, "sites": [["Mg", "6h", 0.367, 0.0299, 0.25], ["B", "2c", "1/3", "2/3", 0.25], ["O", "6h", 0.1545, 0.6042, 0.25], ["F", "6h", 0.3, 0.2101, 0.25]], "relaxed_in": "r²SCAN", "starting_structure": "a calculated one from the Materials Project"}, "ground_state": {"method": "r²SCAN", "program": "dft", "energy_above_hull_meV_per_atom": 0, "magnetic_order": "none"}, "notes_on_the_results": {"notes": ["The holes are so heavy that they may hop rather than move in bands, which the calculation assumes.", "HSE06's levels were calculated at every k-point. A rough fit to them, from r²SCAN's bands, served only to choose the first of those k-points.", "The bands have a gap of 7.59 eV, against a gap of 6.42 eV in r²SCAN with spin–orbit coupling.", "Within 0.3 eV of their top, the valence bands have maxima at H (one valley, shared by 2 bands), at Γ (one valley, shared by 2 bands, 0.02 eV lower) and at K (2 valleys, 0.28 eV lower). Valleys with a barrier of under 15 meV between them count as one. Where two bands cross, the interpolation can make the crossing look like a valley.", "The sums count the calculated bands' states within 1.2 eV of the band edges, with BoltzTraP2's limit on the Fermi function's argument (fd._FD_XMAX) set to 60. For the second set, our script finds the mean squared velocity at each energy in bins of 0.005 meV, on up to eight randomly shifted k-meshes.", "BoltzTraP2 interpolated the bands from 109 k-points that symmetry leaves distinct, and misses further points near the edges by about 2 meV. As a check, the sums were repeated with those further points in the interpolation, with other random shifts. That changes the given tables of Seebeck coefficients and conductivities by 5% or less, with a coefficient's size taken as at least 86 μV/K and at most 500.", "The highest power factor is sought among the dopings of 10¹⁷ to 10²¹ per cm³ that give the coefficient the carriers' own sign, and leave the Fermi level within 0.5 eV of the gap. At 300, 600 and 900 K it is still rising at one of those limits."]}, "run_times": {"this_property": ["r²SCAN+SOC single point with band energies, 5 runs (20 atoms, 72 k-points): from 8 s (bands at 12 k-points) to 17 s (bands at 73 k-points) on 16 vCPUs (AMD EPYC), summing to 51 s.", "Gaussian-process model of a hybrid's correction to the bands, 4 runs: 2 s each on 4 vCPUs (AMD EPYC), summing to 8 s.", "HSE06+SOC single point with band energies, 4 runs (20 atoms, 24 k-points, light settings): from 89 s (bands at 9 k-points) to 4.8 min (bands at 12 k-points) on 16 vCPUs, summing to 12 min.", "HSE06+SOC single point with band energies, 3 runs (20 atoms, 24 k-points, light settings): from 5.9 min to 11 min (both of those: bands at 60 k-points) on 16 vCPUs (Intel Xeon), summing to 23 min.", "BoltzTraP2, band interpolation and Boltzmann transport, 2 runs (20 atoms, 12 bands): 34 s (109 irreducible k-points) and 36 s (149 irreducible k-points) on 4 vCPUs (AMD EPYC).", "BoltzTraP2, band interpolation and search for valleys (20 atoms, 12 bands, 109 irreducible k-points): 4 s on 4 vCPUs (AMD EPYC).", "Together these used 9.7 vCPU-hours."]}}